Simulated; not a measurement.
{"formula": "CuMnSbO6", "space_group": "P4_2nm", "property": "infrared spectrum", "method": {"name": "r²SCAN+U (U = 1.7 eV on Mn), from the harmonic vibrations at Γ and the Born charges, with those charges from Berry phases, and with the electronic permittivity in HSE06", "program": "dft", "known_error": "In our tests of r²SCAN on 200 measured infrared and Raman lines of 41 crystals, half of the frequencies were within 1.6% and nine in ten within 7%, soft ones worst, but no intensity was compared with a measurement; none of those tests was on a magnet."}, "notes": ["In our tests HSE06's electronic permittivity was 5% below the measured one in MnO, and 7 to 25% below PBEsol+U's in four oxides.", "By symmetry, the optical modes are 3B1 + 9B2, seen in Raman spectra alone; 8A1 + 14E, seen in both Raman and infrared spectra; and 3A2, seen in neither.", "Only a few kinds of bond are examined in naming a mode's motion, so it may also stretch others.", "The magnetic order has less symmetry than the atoms, and the modes are averaged over its domains, so any splitting that it causes is left out.", "The lines are at their harmonic, transverse frequencies. Stability away from Γ wasn't calculated. Intensities are areas, averaged over directions and for a mole of the formula as it's written. A relative one has the largest as 100, and is null where symmetry forbids the line. Brackets give the direction of the field that is absorbed. Only the main shares of the kinetic energy are given.", "The values leave out spin–orbit coupling.", "The remaining notes are on the crystal's structure and ground state.", "r²SCAN binds monovalent Cu in oxides too weakly against divalent Cu and the metal, by about 0.1 eV for each Cu atom in our test against measurement. So it makes Cu₂O unstable against CuO and Cu, though the real one is stable.", "r²SCAN+U can choose the wrong magnetic order, or give one to a crystal that really has none."], "caution": "Some of these results are doubtful; see the notes after them.", "values": {"infrared_active_lines": 22, "strongest_line_cm-1": 514, "its_intensity_km_per_mol": 2581, "total_intensity_km_per_mol": 9041, "highest_polar_longitudinal_frequency_cm-1": 767, "lines": [{"frequency_cm-1": 110, "symmetry": "B1", "relative_intensity": null, "raman_active": true, "kinetic_energy": "O 100%"}, {"frequency_cm-1": 127, "symmetry": "E (⊥ c)", "relative_intensity": 0, "raman_active": true, "kinetic_energy": "Sb 73%"}, {"frequency_cm-1": 179, "symmetry": "E (⊥ c)", "relative_intensity": 0, "raman_active": true, "kinetic_energy": "Cu 51%, Mn 26%, O 22%"}, {"frequency_cm-1": 191, "symmetry": "B2", "relative_intensity": null, "raman_active": true, "kinetic_energy": "Sb 61%, Cu 20%"}, {"frequency_cm-1": 210, "symmetry": "A2", "relative_intensity": null, "raman_active": false, "kinetic_energy": "O 100%"}, {"frequency_cm-1": 221, "symmetry": "E (⊥ c)", "relative_intensity": 9, "raman_active": true, "kinetic_energy": "O 50%, Sb 33%"}, {"frequency_cm-1": 243, "symmetry": "A2", "relative_intensity": null, "raman_active": false, "kinetic_energy": "O 100%"}, {"frequency_cm-1": 259, "symmetry": "E (⊥ c)", "relative_intensity": 4, "raman_active": true, "kinetic_energy": "Cu 56%, O 35%"}, {"frequency_cm-1": 277, "symmetry": "B2", "relative_intensity": null, "raman_active": true, "kinetic_energy": "Cu 50%, Sb 25%, O 18%"}, {"frequency_cm-1": 278, "symmetry": "E (⊥ c)", "relative_intensity": 21, "raman_active": true, "kinetic_energy": "O 82%, Sb 17%"}, {"frequency_cm-1": 280, "symmetry": "E (⊥ c)", "relative_intensity": 6, "raman_active": true, "kinetic_energy": "O 77%, Cu 20%"}, {"frequency_cm-1": 311, "symmetry": "A1 (∥ c)", "relative_intensity": 1, "raman_active": true, "kinetic_energy": "Cu 50%, Sb 44%"}, {"frequency_cm-1": 320, "symmetry": "B2", "relative_intensity": null, "raman_active": true, "kinetic_energy": "Mn 57%, O 26%, Cu 16%"}, {"frequency_cm-1": 321, "symmetry": "E (⊥ c)", "relative_intensity": 0, "raman_active": true, "kinetic_energy": "Mn 56%, O 21%"}, {"frequency_cm-1": 334, "symmetry": "B1", "relative_intensity": null, "raman_active": true, "kinetic_energy": "O 100%"}, {"frequency_cm-1": 342, "symmetry": "E (⊥ c)", "relative_intensity": 40, "raman_active": true, "kinetic_energy": "Mn 61%, O 16%"}, {"frequency_cm-1": 352, "symmetry": "B1", "relative_intensity": null, "raman_active": true, "kinetic_energy": "O 100%"}, {"frequency_cm-1": 366, "symmetry": "A1 (∥ c)", "relative_intensity": 2, "raman_active": true, "kinetic_energy": "Mn 55%, Cu 25%"}, {"frequency_cm-1": 385, "symmetry": "A2", "relative_intensity": null, "raman_active": false, "kinetic_energy": "O 100%"}, {"frequency_cm-1": 478, "symmetry": "E (⊥ c)", "relative_intensity": 8, "raman_active": true, "kinetic_energy": "O 94%", "motion": "stretches Cu–O and Mn–O"}, {"frequency_cm-1": 503, "symmetry": "E (⊥ c)", "relative_intensity": 0, "raman_active": true, "kinetic_energy": "O 91%", "motion": "stretches Cu–O and Mn–O"}, {"frequency_cm-1": 514, "symmetry": "A1 (∥ c)", "relative_intensity": 100, "raman_active": true, "kinetic_energy": "O 66%, Mn 27%", "motion": "stretches Mn–O"}, {"frequency_cm-1": 530, "symmetry": "E (⊥ c)", "relative_intensity": 53, "raman_active": true, "kinetic_energy": "O 93%", "motion": "stretches Mn–O"}, {"frequency_cm-1": 541, "symmetry": "B2", "relative_intensity": null, "raman_active": true, "kinetic_energy": "O 95%", "motion": "stretches Cu–O"}, {"frequency_cm-1": 552, "symmetry": "A1 (∥ c)", "relative_intensity": 4, "raman_active": true, "kinetic_energy": "O 97%", "motion": "stretches Cu–O"}, {"frequency_cm-1": 582, "symmetry": "E (⊥ c)", "relative_intensity": 0, "raman_active": true, "kinetic_energy": "O 97%"}, {"frequency_cm-1": 588, "symmetry": "B2", "relative_intensity": null, "raman_active": true, "kinetic_energy": "O 86%", "motion": "stretches Cu–O"}, {"frequency_cm-1": 589, "symmetry": "A1 (∥ c)", "relative_intensity": 0, "raman_active": true, "kinetic_energy": "O 99%"}, {"frequency_cm-1": 600, "symmetry": "E (⊥ c)", "relative_intensity": 11, "raman_active": true, "kinetic_energy": "O 93%"}, {"frequency_cm-1": 633, "symmetry": "B2", "relative_intensity": null, "raman_active": true, "kinetic_energy": "O 85%"}, {"frequency_cm-1": 652, "symmetry": "E (⊥ c)", "relative_intensity": 84, "raman_active": true, "kinetic_energy": "O 91%"}, {"frequency_cm-1": 663, "symmetry": "A1 (∥ c)", "relative_intensity": 0, "raman_active": true, "kinetic_energy": "O 100%"}, {"frequency_cm-1": 681, "symmetry": "B2", "relative_intensity": null, "raman_active": true, "kinetic_energy": "O 93%", "motion": "stretches Mn–O"}, {"frequency_cm-1": 715, "symmetry": "B2", "relative_intensity": null, "raman_active": true, "kinetic_energy": "O 92%"}, {"frequency_cm-1": 719, "symmetry": "A1 (∥ c)", "relative_intensity": 0, "raman_active": true, "kinetic_energy": "O 96%"}, {"frequency_cm-1": 761, "symmetry": "A1 (∥ c)", "relative_intensity": 2, "raman_active": true, "kinetic_energy": "O 99%", "motion": "stretches Mn–O"}, {"frequency_cm-1": 779, "symmetry": "B2", "relative_intensity": null, "raman_active": true, "kinetic_energy": "O 96%", "motion": "stretches Mn–O"}]}, "structure": {"cell": {"a": 4.517, "c": 8.99}, "sites": [["Cu", "2a", 0, 0, 0], ["Mn", "2a", 0, 0, 0.3321], ["Sb", "2a", 0, 0, 0.6675], ["O", "4c", 0.1892, 0.1892, 0.1715], ["O", "4c", 0.1921, 0.1921, 0.4951], ["O", "4c", 0.2012, 0.2012, 0.8336]], "relaxed_in": "r²SCAN+U (U = 1.7 eV on Mn)", "starting_structure": "a calculated one from the Alexandria database"}, "ground_state": {"method": "r²SCAN+U", "program": "dft", "energy_above_hull_meV_per_atom": 22, "magnetic_order": "antiferromagnetic"}, "notes_on_the_results": {"notes": ["The second strongest line, at 652 cm⁻¹, is 84% as strong as the strongest, so a small error could make them change places.", "The Born charges, as means over directions and each element's atoms, are 2.97 for Cu, 4.68 for Mn, 5.69 for Sb and −2.22 for O. A line's dipole needn't follow from the mean Born charges, since their principal values run from 1.90 to 3.81 for Cu, from 3.03 to 6.08 for Mn, from 4.38 to 7.07 for Sb and from −3.76 to −1.06 for O.", "The remaining notes are on the crystal's structure and ground state.", "In its magnetic order, a distortion shifts atoms by up to 0.02 Å, which is averaged out in the structure that is given.", "The crystal has moments on Cu, which has no U, and in our tests on such compounds the gap in r²SCAN+U was typically a third of HSE06's."]}, "run_times": {"this_property": ["r²SCAN+U finite-difference Γ-point phonons with their ground state (36 atoms, 112 k-points, spin-polarised): 72 min on 16 vCPUs (Intel Xeon).", "r²SCAN+U single point with Berry-phase polarisation, 55 runs (36 atoms, 128 k-points, spin-polarised): 68 s to 6.0 min each on 16 vCPUs, summing to 2.2 h.", "HSE06 single point (36 atoms, 24 k-points, spin-polarised): 2.1 min on 16 vCPUs (Intel Xeon).", "HSE06 DFPT permittivity and Born charges with their ground state (36 atoms, 24 k-points, further k-points of its own for the field's response, spin-polarised): 9.4 min on 32 vCPUs (AMD EPYC).", "Together these used 60 vCPU-hours."]}}